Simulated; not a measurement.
{"material": "amorphous SiO₂/largely crystalline HfO₂ with an oxide layer of 75% Mo and 25% Pa", "family": "dipole layers between amorphous silica and largely crystalline hafnia", "design": {"dopant": "Pa", "codopant": "Mo", "share": 75}, "added_cations_1e14_per_cm2": {"Mo": 5.44, "Pa": 1.81}, "method": "Learned potentials made this structure. NEP89 quenched the two films, and PET-MAD relaxed them, and then, with every mass set to 25 u, melted the middle of the stack at 5000 K, held it at 3200 K for 4.5 ps, cooled it to 1400 K in 9 ps and then to 100 K, and relaxed it. r²SCAN at 500 eV (PAW, Γ point, dipole correction) then relaxed it for up to 12 steps, towards 0.12 eV/Å. Atoms tagged 0 stayed where the potentials put them, and those tagged 2 moved as one body. The undoped stacks' and crystalline oxides' values were calculated beforehand in the DFT code, with the same PAW files. A threshold shift is the vacuum step of a blank, which is the same stack with a layer of HfO₂, less this stack's.", "check_against_measurements": "This method missed its check: for six elements, differences between mean shifts were 0.32 V off, where 0.25 was allowed and predicting no change gives 0.44. That supports a large change's direction, and not its size. The other quantities are unchecked. No measured shift was compared for Mo. No measured shift was compared for Pa.", "limits": "There is no silicon channel, gate metal or fixed charge, and the layer was put at the interface by hand. The potentials have no explicit long-range electrostatics. PET-MAD's energies favour large dipoles more than r²SCAN's do, so it probably exaggerates differences between layers. The slab's free faces can set its gap. The melt's height is fixed by an assumed volume for each oxide, which the added thickness mostly repeats.", "note": "This is one small glass. Its step scatters from glass to glass by 0.6 to 1.2 V, depending on the layer, so only the mean of many is a prediction. A state's shares are as the DFT code divides it among the atoms, and another division would give other shares.", "zero_of_the_shifts": "The blank only adds HfO₂ to HfO₂, which should shift nothing, yet its vacuum step lies 0.26 ± 0.05 V from that of the stack with no layer, for an unknown cause. So the zero of these shifts is unsure by about that much, and those from the blank were mostly more negative than the measured ones. This layer's mean shift is negative from the blank and positive from the stack with no layer, so the calculation doesn't show which way it moves a threshold.", "threshold_shift_of_all_cells_V": {"mean": -0.238, "standard_error": 0.08, "cells": 124, "mean_from_the_stack_with_no_layer": 0.026}, "r2SCAN": {"vacuum_step_hafnia_less_silica_eV": -1.254, "slab_gap_eV": 2.137, "highest_filled_state_shares": {"O": 0.95, "Si": 0.0, "Hf": 0.04, "Pa": 0.0, "Mo": 0.0}, "lowest_empty_state_shares": {"O": 0.39, "Si": 0.01, "Hf": 0.0, "Pa": 0.05, "Mo": 0.55}, "threshold_shift_V": -1.132, "largest_force_left_eV_per_angstrom": 0.11, "dopants": {"Mo": {"effective_coordination_number": 4.0, "oxygen_bond_angstrom": 1.796, "share_of_its_oxygens_on_Si": 0.18, "share_of_its_oxygens_on_Hf": 0.27}, "Pa": {"effective_coordination_number": 3.86, "oxygen_bond_angstrom": 2.092, "share_of_its_oxygens_on_Si": 0.33, "share_of_its_oxygens_on_Hf": 0.22}}, "Si_O_Si_bridges": 45, "oxygens_on_one_Si": 7, "O_O_bonds": 0}, "structure_from_the_learned_potentials": {"cell_angstrom": [10.5, 10.5, 31.0], "elements": "O Si Si Si O O O Si O O O Si Si O Si O Si Si Si O Si O O Si O O O Si Si O O O O O Si O O Si O O Si O O O O Si O O Si O O O O Si O Si O O O Si Si O O Si O O O O O O O O Hf O O Hf O O O O Hf O O Hf Hf O Hf O O O Hf O Hf O O O O O Hf O Hf O O O Hf O O Hf O O Hf Hf O O Hf O O O O Hf Hf O O O O Hf O Hf O O Hf O O O Hf O O O Hf O Hf O O Hf Pa O O O O O Mo Mo O O O Mo O O O O O O O Mo O O O Mo O O O Mo O Pa O", "tags": "1110001111100100011011100101100111000101100000110010101100000111001000012121221112122112221111122121211122121111212222112211112222121122222211211111111111111111111111111111111", "positions_angstrom": [[3.258, 2.648, 12.645], [2.758, 3.435, 11.277], [6.694, 6.974, 9.398], [1.159, 3.825, 6.245], [6.919, 7.622, 6.26], [6.469, 1.469, 6.482], [10.496, 4.292, 10.229], [10.41, 2.684, 10.781], [8.956, 1.13, 13.825], [7.702, 0.649, 11.455], [3.747, 8.326, 11.086], [8.874, 3.632, 6.57], [10.361, 4.846, 8.746], [7.972, 6.812, 17.596], [3.841, 4.795, 6.049], [1.033, 4.197, 7.832], [7.846, 0.888, 7.159], [7.731, 1.562, 10.113], [3.434, 9.804, 10.47], [4.77, 3.497, 5.65], [5.101, 7.919, 11.878], [8.743, 2.822, 10.263], [2.696, 2.213, 15.182], [8.081, 8.376, 7.144], [1.217, 0.791, 8.482], [1.602, 2.546, 10.65], [1.856, 8.238, 7.662], [2.697, 1.509, 13.707], [0.629, 10.432, 9.708], [8.982, 2.022, 6.864], [10.392, 9.069, 9.114], [6.202, 7.671, 10.751], [10.183, 0.991, 10.474], [7.122, 6.453, 15.237], [2.26, 1.358, 7.379], [3.602, 4.779, 7.648], [3.718, 9.927, 8.872], [7.643, 1.401, 12.908], [2.317, 4.683, 5.456], [5.468, 4.414, 12.048], [1.613, 3.461, 15.496], [7.567, 8.204, 8.704], [1.594, 2.268, 6.23], [10.159, 4.002, 5.619], [4.715, 6.122, 5.727], [6.066, 3.047, 6.533], [4.906, 6.661, 12.848], [6.172, 1.025, 13.46], [0.318, 7.854, 8.138], [0.245, 6.421, 8.911], [1.861, 10.04, 10.696], [8.157, 9.908, 6.603], [1.166, 1.03, 13.479], [4.162, 3.597, 8.59], [7.614, 3.034, 12.728], [5.012, 0.091, 12.817], [7.372, 3.883, 6.008], [3.384, 2.216, 8.191], [7.768, 0.681, 8.745], [3.17, 9.232, 7.496], [5.41, 7.195, 6.737], [3.888, 3.796, 10.161], [7.198, 5.487, 9.992], [10.349, 1.979, 13.704], [5.585, 6.609, 8.252], [2.811, 0.039, 6.602], [4.443, 0.323, 11.28], [9.612, 7.793, 7.017], [8.996, 4.578, 7.893], [4.389, 8.449, 6.805], [5.712, 3.369, 8.105], [4.674, 6.796, 15.855], [4.07, 10.498, 25.115], [4.393, 3.491, 19.654], [5.542, 10.499, 23.73], [2.986, 10.488, 21.372], [2.777, 8.756, 25.487], [8.062, 6.997, 23.536], [1.703, 6.953, 19.923], [9.442, 8.936, 21.274], [0.372, 1.865, 20.13], [8.066, 3.498, 23.537], [9.354, 0.905, 19.046], [4.07, 3.498, 25.118], [6.654, 5.251, 24.022], [6.915, 8.803, 21.861], [0.384, 5.22, 20.159], [5.537, 7.0, 23.728], [10.471, 1.748, 25.538], [10.47, 8.75, 25.54], [5.631, 1.707, 20.194], [9.457, 5.298, 21.661], [8.322, 3.541, 21.419], [6.896, 1.707, 21.879], [1.663, 5.222, 21.85], [2.817, 10.499, 23.529], [5.218, 8.747, 25.543], [1.665, 8.702, 21.838], [9.322, 3.498, 25.118], [5.764, 8.268, 17.882], [1.404, 5.253, 24.016], [6.985, 0.021, 19.839], [9.652, 6.94, 19.786], [0.165, 5.545, 17.938], [1.407, 1.75, 24.015], [0.286, 7.002, 23.725], [6.943, 5.268, 21.895], [6.657, 1.748, 24.023], [4.459, 6.996, 19.92], [3.05, 1.411, 18.081], [5.589, 8.718, 20.207], [8.32, 7.029, 21.393], [5.542, 3.5, 23.731], [6.881, 3.504, 20.039], [1.406, 8.751, 24.014], [0.291, 0.0, 23.724], [10.468, 5.25, 25.541], [5.215, 5.25, 25.544], [5.993, 1.767, 18.087], [3.021, 3.484, 21.386], [9.32, 6.999, 25.118], [8.068, 10.492, 23.537], [4.169, 8.741, 21.692], [7.908, 10.47, 16.73], [2.365, 4.926, 11.861], [8.228, 0.06, 21.423], [2.815, 3.501, 23.534], [9.325, 10.496, 25.117], [8.028, 5.251, 25.491], [8.031, 1.751, 25.492], [0.53, 8.607, 20.049], [2.775, 5.255, 25.487], [9.458, 1.694, 21.59], [8.474, 8.115, 13.382], [6.655, 8.749, 24.021], [2.81, 7.008, 23.532], [0.289, 3.501, 23.725], [2.778, 1.752, 25.486], [4.067, 7.001, 25.116], [5.218, 1.748, 25.544], [3.077, 6.97, 21.422], [0.1, 8.486, 17.958], [8.028, 8.748, 25.494], [5.678, 5.265, 20.226], [4.145, 5.354, 14.238], [7.75, 5.59, 12.649], [10.199, 5.774, 13.538], [1.39, 10.482, 19.975], [8.414, 2.602, 16.997], [2.418, 7.063, 13.717], [8.471, 6.557, 13.974], [1.269, 6.206, 12.705], [4.14, 1.772, 21.595], [6.914, 6.983, 20.027], [4.208, 5.17, 21.631], [7.901, 1.238, 17.845], [0.799, 7.322, 11.555], [5.671, 5.425, 17.991], [6.412, 2.602, 10.403], [0.159, 2.887, 15.034], [4.459, 10.438, 19.921], [9.679, 3.563, 19.873], [10.263, 2.922, 12.406], [9.77, 6.972, 17.457], [1.639, 1.772, 21.844], [2.07, 4.678, 14.532], [2.042, 3.807, 16.992], [6.976, 4.128, 11.343], [5.574, 9.091, 12.878], [3.717, 0.28, 13.768], [4.787, 4.01, 15.598], [6.092, 6.814, 16.993], [9.711, 6.96, 15.686], [3.991, 2.841, 17.404], [1.664, 3.498, 19.878]]}, "structure_after_r2SCAN": {"cell_angstrom": [10.5, 10.5, 31.0], "elements": "O Si Si Si O O O Si O O O Si Si O Si O Si Si Si O Si O O Si O O O Si Si O O O O O Si O O Si O O Si O O O O Si O O Si O O O O Si O Si O O O Si Si O O Si O O O O O O O O Hf O O Hf O O O O Hf O O Hf Hf O Hf O O O Hf O Hf O O O O O Hf O Hf O O O Hf O O Hf O O Hf Hf O O Hf O O O O Hf Hf O O O O Hf O Hf O O Hf O O O Hf O O O Hf O Hf O O Hf Pa O O O O O Mo Mo O O O Mo O O O O O O O Mo O O O Mo O O O Mo O Pa O", "tags": "1110001111100100011011100101100111000101100000110010101100000111001000012121221112122112221111122121211122121111212222112211112222121122222211211111111111111111111111111111111", "positions_angstrom": [[3.187, 2.619, 12.63], [2.707, 3.412, 11.25], [6.683, 6.974, 9.402], [1.159, 3.825, 6.245], [6.919, 7.622, 6.26], [6.469, 1.469, 6.482], [10.462, 4.304, 10.242], [10.356, 2.675, 10.778], [8.87, 1.063, 13.795], [7.639, 0.627, 11.438], [3.701, 8.298, 11.042], [8.874, 3.632, 6.57], [10.361, 4.846, 8.746], [7.546, 6.478, 17.528], [3.841, 4.795, 6.049], [1.033, 4.197, 7.832], [7.846, 0.888, 7.159], [7.697, 1.554, 10.108], [3.406, 9.787, 10.457], [4.77, 3.497, 5.65], [5.036, 7.876, 11.855], [8.713, 2.812, 10.253], [2.554, 2.159, 15.138], [8.081, 8.376, 7.144], [1.217, 0.791, 8.482], [1.545, 2.541, 10.625], [1.856, 8.238, 7.662], [2.593, 1.464, 13.666], [0.61, 10.437, 9.703], [8.982, 2.022, 6.864], [10.392, 9.069, 9.114], [6.176, 7.676, 10.75], [10.148, 0.978, 10.47], [6.819, 6.238, 15.154], [2.26, 1.358, 7.379], [3.602, 4.779, 7.648], [3.718, 9.927, 8.872], [7.556, 1.362, 12.894], [2.317, 4.683, 5.456], [5.365, 4.35, 12.056], [1.458, 3.393, 15.483], [7.567, 8.204, 8.704], [1.594, 2.268, 6.23], [10.159, 4.002, 5.619], [4.715, 6.122, 5.727], [6.066, 3.047, 6.533], [4.793, 6.599, 12.783], [6.098, 0.966, 13.471], [0.318, 7.854, 8.138], [0.245, 6.421, 8.911], [1.84, 10.044, 10.694], [8.157, 9.908, 6.603], [1.07, 0.987, 13.422], [4.162, 3.597, 8.59], [7.533, 2.985, 12.717], [4.936, 0.042, 12.824], [7.372, 3.883, 6.008], [3.384, 2.216, 8.191], [7.768, 0.681, 8.745], [3.17, 9.232, 7.496], [5.41, 7.195, 6.737], [3.85, 3.785, 10.154], [7.131, 5.465, 9.986], [10.25, 1.922, 13.683], [5.585, 6.609, 8.252], [2.811, 0.039, 6.602], [4.406, 0.298, 11.284], [9.612, 7.793, 7.017], [8.996, 4.578, 7.893], [4.389, 8.449, 6.805], [5.712, 3.369, 8.105], [4.366, 6.579, 15.706], [3.581, 10.12, 25.021], [3.936, 3.149, 19.535], [5.054, 10.121, 23.636], [2.52, 10.105, 21.291], [2.289, 8.377, 25.393], [7.574, 6.619, 23.442], [1.171, 6.594, 19.868], [8.965, 8.506, 21.28], [-0.123, 1.451, 20.158], [7.577, 3.12, 23.443], [8.842, 0.163, 19.356], [3.581, 3.12, 25.024], [6.165, 4.873, 23.928], [6.434, 8.428, 21.757], [-0.1, 4.814, 20.066], [5.048, 6.621, 23.634], [9.982, 1.37, 25.444], [9.982, 8.371, 25.446], [5.137, 1.314, 20.095], [8.967, 4.922, 21.533], [7.825, 3.163, 21.335], [6.403, 1.299, 21.747], [1.178, 4.838, 21.748], [2.328, 10.121, 23.435], [4.729, 8.369, 25.449], [1.185, 8.346, 21.747], [8.833, 3.12, 25.024], [5.29, 7.899, 17.846], [0.915, 4.875, 23.922], [6.456, -0.397, 19.752], [9.149, 6.587, 19.657], [-0.275, 5.138, 17.886], [0.918, 1.372, 23.921], [-0.203, 6.623, 23.631], [6.455, 4.9, 21.8], [6.168, 1.37, 23.929], [3.948, 6.61, 19.83], [2.981, 1.192, 17.796], [5.085, 8.324, 20.135], [7.819, 6.653, 21.306], [5.053, 3.121, 23.637], [6.388, 3.138, 19.96], [0.918, 8.373, 23.919], [-0.198, -0.378, 23.63], [9.98, 4.872, 25.446], [4.727, 4.872, 25.45], [5.737, 1.364, 18.0], [2.543, 3.119, 21.288], [8.831, 6.621, 25.024], [7.579, 10.114, 23.443], [3.682, 8.353, 21.614], [7.424, 9.617, 16.949], [2.329, 4.892, 11.868], [7.786, -0.321, 21.315], [2.326, 3.123, 23.44], [8.836, 10.118, 25.023], [7.54, 4.873, 25.397], [7.542, 1.373, 25.398], [0.024, 8.273, 20.007], [2.286, 4.876, 25.393], [8.983, 1.348, 21.629], [8.188, 8.055, 13.518], [6.167, 8.371, 23.927], [2.322, 6.63, 23.438], [-0.199, 3.123, 23.631], [2.29, 1.373, 25.392], [3.578, 6.622, 25.022], [4.73, 1.37, 25.45], [2.575, 6.587, 21.331], [-0.302, 8.124, 17.905], [7.54, 8.37, 25.4], [5.187, 4.891, 20.139], [3.913, 5.206, 14.038], [7.658, 5.512, 12.574], [10.039, 5.806, 13.459], [0.964, 10.122, 19.882], [8.337, 1.65, 17.085], [2.244, 6.973, 13.614], [8.238, 6.464, 14.009], [1.08, 6.165, 12.591], [3.658, 1.411, 21.487], [6.422, 6.605, 19.931], [3.722, 4.792, 21.546], [7.478, 0.48, 17.953], [0.661, 7.31, 11.451], [5.213, 5.06, 17.864], [6.382, 2.584, 10.384], [0.014, 2.79, 15.05], [3.962, 10.056, 19.834], [9.182, 3.12, 19.793], [10.202, 2.906, 12.408], [9.362, 6.609, 17.474], [1.167, 1.385, 21.772], [1.87, 4.592, 14.482], [1.954, 3.719, 16.964], [6.887, 4.118, 11.352], [5.472, 9.035, 12.889], [3.622, 0.242, 13.749], [4.62, 3.881, 15.353], [5.699, 6.503, 16.923], [9.358, 6.623, 15.682], [3.878, 2.693, 17.257], [1.159, 3.089, 19.816]]}, "run_times": ["melt and quench of 2 cells with the learned potential PET-MAD, 64 runs (175 atoms): 2,319 to 5,600 s each on 4 vCPUs (AMD EPYC, Intel Xeon).", "r²SCAN relaxation, 127 runs (175 atoms): 278 to 2,631 s each on 16 vCPUs (AMD EPYC, Intel Xeon).", "HSE06 single point, 4 runs (175 atoms): 526 to 1,227 s each on 16 vCPUs (AMD EPYC, Intel Xeon)."]}